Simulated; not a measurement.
{"formula": "Ti12ZnAl3", "space_group": "P4/mmm", "property": "a calculation that gave no result", "of": {"calculation": "the spins' linear response", "settings": {"transition": "Néel", "functional": "r2SCAN"}}, "method": {"name": "the spins' linear response, for the crystal as relaxed in r²SCAN", "program": "dft"}, "caution": "The crystal's structure or ground state is in some doubt; see the notes after the results.", "structure": {"cell": {"a": 4.048, "c": 16.091}, "sites": [["Ti", "1a", 0, 0, 0], ["Ti", "1b", 0, 0, 0.5], ["Ti", "2g", 0, 0, 0.2476], ["Ti", "4i", 0, 0.5, 0.1241], ["Ti", "4i", 0, 0.5, 0.3746], ["Zn", "1c", 0.5, 0.5, 0], ["Al", "1d", 0.5, 0.5, 0.5], ["Al", "2h", 0.5, 0.5, 0.2485]], "relaxed_in": "r²SCAN", "starting_structure": "a calculated one from the Alexandria database"}, "ground_state": {"method": "r²SCAN", "program": "dft", "energy_above_hull_meV_per_atom": 23, "magnetic_order": "antiferromagnetic"}, "notes_on_the_results": {"notes": ["The calculation in r²SCAN gave no ordering temperature. The response couldn't be completed, as happens where a moment dies on the finer mesh or the state is unstable, so there are no values.", "The remaining notes are on the crystal's structure and ground state.", "DFT often gives a metal weak moments that the real one lacks, so this one's may not be real."]}, "run_times": {"this_calculation": ["r²SCAN single point (16 atoms, 64 k-points, spin-polarised, light settings): 37 s on 4 vCPUs (Intel Xeon).", "r²SCAN single point with exchange couplings, stopped by an error (16 atoms, 432 k-points, spin-polarised): 19 min on 16 vCPUs (Intel Xeon).", "Together these used 5.2 vCPU-hours."]}}